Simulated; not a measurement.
{"formula": "Lu4CoB13", "space_group": "P4/mnc", "property": "electric field gradients and quadrupole couplings", "method": {"name": "r²SCAN", "program": "dft", "known_error": "In our tests on 74 crystals, 83 quadrupole couplings of various elements lay typically 10% from the measured ones, and within 25% four times in five, though small ones can be far off."}, "notes": ["The gradients are for atoms at rest. Vzz is the tensor's principal value of largest size. A coupling is the size of eQVzz/h, for the isotope's tabulated quadrupole moment Q (Stone, IAEA, INDC(NDS)-0833, 2021). A site's number counts its element's sites in the structure's order.", "Spin–orbit coupling is left out, which can move the gradients at and beside Lu. In our tests it moved some heavy elements' by next to nothing, and Bi's in Bi₂Se₃ by over half.", "The remaining notes are on the crystal's structure and ground state.", "r²SCAN puts the magnetic metals Cr, Fe and Co too low in energy beside many of their compounds, so one that has been made can seem unstable, most of all where that element is among its competing phases."], "caution": "Some of these results are doubtful; see the notes after them.", "structure": {"cell": {"a": 7.193, "c": 6.721}, "sites": [["Lu", "8h", 0.1849, 0.3197, 0], ["Co", "2a", 0, 0, 0], ["B", "2b", 0, 0, 0.5], ["B", "8g", 0.0895, 0.5895, 0.25], ["B", "16i", 0.039, 0.8288, 0.2534]], "relaxed_in": "r²SCAN", "starting_structure": "a measured one from the Crystallography Open Database"}, "values": {"sites": {"Lu": {"Vzz_1e21_V_per_m2": -13.4, "asymmetry": 0.33, "isotope": "175Lu", "quadrupole_coupling_size_MHz": 1127, "highest_NQR_line_MHz": 239}, "Co": {"Vzz_1e21_V_per_m2": 8.51, "asymmetry": 0.0, "isotope": "59Co", "quadrupole_coupling_size_MHz": 86.5, "highest_NQR_line_MHz": 18.5}, "B1": {"Vzz_1e21_V_per_m2": 0.74, "asymmetry": 0.0, "Vzz_axis": "along c", "isotope": "11B", "quadrupole_coupling_size_MHz": 0.729, "highest_NQR_line_MHz": 0.365}, "B2": {"Vzz_1e21_V_per_m2": 1.05, "asymmetry": 0.41, "Vzz_axis": "along c", "isotope": "11B", "quadrupole_coupling_size_MHz": 1.03, "highest_NQR_line_MHz": 0.529}, "B3": {"Vzz_1e21_V_per_m2": 0.93, "asymmetry": 0.47, "Vzz_axis": "at 77° to its shortest bond (to B)", "isotope": "11B", "quadrupole_coupling_size_MHz": 0.914, "highest_NQR_line_MHz": 0.473}}}, "ground_state": {"method": "r²SCAN", "program": "dft", "energy_above_hull_meV_per_atom": 100, "magnetic_order": "none"}, "notes_on_the_results": {"notes": ["By Löwdin's projections, B1's p orbital along the axis of Vzz holds 0.64 electrons, and the two across it 0.79 each on average; B2's p orbital along the axis of Vzz holds 0.80 electrons, and the two across it 0.87 each on average; B3's p orbital along the axis of Vzz holds 0.80 electrons, and the two across it 0.87 each on average. These counts move charge from anions to cations, so they compare only between sites with like neighbours, and to about 0.03 electron. In our tests an imbalance of under 0.2 electron followed the gradient poorly.", "At Lu and Co, a coarser mesh of k-points may change the gradient by up to a quarter, or by 0.04 × 10²¹ V/m² where it is small.", "The remaining notes are on the crystal's structure and ground state.", "Its volume ends 9% smaller and its cell's c ends 11% shorter than in the measured structure from which it began, which is beyond the usual error."]}, "run_times": {"this_property": ["r²SCAN single point with electric field gradients, 2 runs (36 atoms): 16 s (150 k-points) and 23 s (288 k-points) on 16 vCPUs (AMD EPYC).", "r²SCAN single point (36 atoms, 250 k-points): 33 s on 16 vCPUs (AMD EPYC).", "Together these used 19 vCPU-minutes."]}}